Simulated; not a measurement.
{"formula": "Mg6AgIn3", "space_group": "P2_1/m", "property": "orbital make-up of the electronic states", "method": {"name": "r²SCAN, with Löwdin's projections of the states", "program": "our DFT code", "known_error": "In our tests on 61 crystals, our DFT code and VASP agreed within 0.05 eV on a centre and 1 point on a share nine times in ten, but another choice of orbitals often changes a share by 10 to 60% of itself, and typically moves a centre by 0.1 eV, or by 0.3 for an early metal's d and 0.7 for a metal's p."}, "notes": ["Our DFT code projects the states on free atoms' orbitals, made orthogonal by Löwdin's method, and our own script averages over energy, so counts and shares are approximate.", "A shell's centre is the mean energy of the middle 80% of its filled states, over all its element's atoms, and its marks are the means around their 10% and 90% points. Its count includes its share of the bonds, so a formally empty shell has one too.", "Energies are from the Fermi level, and states are counted down to −12 eV, or −17 for In 5s and In 5p. A shell may have gaps between its marks, so its centre is a mean and needn't be a level. Weight in a distant band can pull a mark far out, and the centre too.", "Densities of states are of both spins, and are converged to about 5%, except beside narrow peaks and in dips. Those at the Fermi level are averaged over about 0.1 eV, so beside a steep edge they take in its tail.", "These states are calculated without spin–orbit coupling, which would split In 5p."], "caution": "Some of these results are doubtful; see the notes after them.", "structure": {"cell": {"a": 9.77, "b": 4.432, "c": 10.003, "beta": 91.98}, "sites": [["Mg", "2e", 0.0519, 0.25, 0.3918], ["Mg", "2e", 0.1477, 0.25, 0.6983], ["Mg", "2e", 0.2237, 0.25, 0.9941], ["Mg", "2e", 0.4494, 0.25, 0.5986], ["Mg", "2e", 0.6574, 0.25, 0.1977], ["Mg", "2e", 0.8673, 0.25, 0.8193], ["Ag", "2e", 0.944, 0.25, 0.1141], ["In", "2e", 0.3494, 0.25, 0.2951], ["In", "2e", 0.5472, 0.25, 0.9002], ["In", "2e", 0.7565, 0.25, 0.499]], "relaxed_in": "r²SCAN", "starting_structure": "a calculated one from the Alexandria database"}, "values": {"filled_shells": {"Ag 4d": {"electrons_per_atom": 9.9, "centre_eV": -5.32, "lower_mark_eV": -5.7, "upper_mark_eV": -4.8}, "In 5s": {"electrons_per_atom": 1.5, "centre_eV": -5.45, "lower_mark_eV": -8.4, "upper_mark_eV": -1.5}, "In 5p": {"electrons_per_atom": 2.9, "centre_eV": -2.95, "lower_mark_eV": -6.6, "upper_mark_eV": -0.6}}, "states_at_the_fermi_level_per_eV_per_atom": 0.36, "mean_states_per_eV_per_atom_in_ranges_from_the_fermi_level": {"−1.5 to 0 eV": 0.35, "−0.3 to 0 eV": 0.36, "0 to 0.3 eV": 0.35, "0 to 1.5 eV": 0.37}, "shares_at_the_fermi_level_percent": {"In 5p": 35, "In 5s": 8, "Ag 4d": 1, "the rest": 56}, "states_at_the_fermi_level_per_eV_per_atom_of_its_element": {"Ag 4d": 0.037, "In 5s": 0.098, "In 5p": 0.42}}, "ground_state": {"method": "r²SCAN", "program": "our DFT code", "energy_above_hull_meV_per_atom": 36, "magnetic_order": "none"}, "notes_on_the_results": {"notes": ["Within 1.5 eV of the Fermi level the density of states, per eV and atom and averaged over about 0.1 eV, is highest (0.39) at the upper end of that range. Within 1.5 eV of the Fermi level it is lowest (0.33) at −1.05 eV.", "The rest of the states lies in shells that aren't named, such as most elements' outer s, or in no orbital, as between the atoms. At the Fermi level it is so large that the named shells are a poor description. Most metals' empty p shells aren't projected on, so their neighbours' counts and shares take in part of that weight."]}, "run_times": {"this_property": ["Our DFT code, r²SCAN single point with density of states (20 atoms, 128 k-points, 735-point k-mesh for the density of states): 1.9 min on 16 vCPUs (Intel Xeon)."]}}